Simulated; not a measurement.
{"formula": "NiPt", "space_group": "P2", "property": "band gap", "method": {"name": "HSE06, without phonons or spin–orbit coupling", "program": "dft", "known_error": "In our tests HSE06 closed several narrow gaps, of up to 0.3 eV, and an optical one of 0.75 eV. A zero can also be false where the real crystal has a lower symmetry."}, "notes": ["The remaining notes are on the crystal's structure and ground state.", "r²SCAN can give a metal moments that are too large, or that the real one lacks, and can choose the wrong order."], "caution": "The crystal's structure or ground state is in some doubt; see the notes after the results.", "structure": {"cell": {"a": 4.589, "b": 7.997, "c": 4.618, "beta": 109.84}, "sites": [["Ni", "1a", 0, 0, 0], ["Ni", "1a", 0, 0.312, 0], ["Ni", "1b", 0, 0.153, 0.5], ["Ni", "1b", 0, 0.8289, 0.5], ["Ni", "1c", 0.5, 0.1555, 0], ["Ni", "1d", 0.5, 0.6605, 0.5], ["Pt", "1a", 0, 0.6657, 0], ["Pt", "1b", 0, 0.4897, 0.5], ["Pt", "1c", 0.5, 0.4845, 0], ["Pt", "1c", 0.5, 0.8325, 0], ["Pt", "1d", 0.5, 0.3136, 0.5], ["Pt", "1d", 0.5, 0.9887, 0.5]], "relaxed_in": "r²SCAN", "starting_structure": "a calculated one from the Alexandria database"}, "values": {"band_gap_eV": 0.0}, "measured": ["Measured on Pt0.5Ni0.5 (alloy, disordered fcc, Fm-3m): band gap 0 eV (a metal, no gap)."], "ground_state": {"method": "r²SCAN", "program": "dft", "energy_above_hull_meV_per_atom": 68, "band_gap_eV": 0.0, "band_gap_with_spin_orbit_eV": 0.0, "magnetic_order": "ferromagnetic"}, "notes_on_the_results": {"notes": ["Neither spin has a gap at the Fermi level in HSE06.", "The remaining notes are on the crystal's structure and ground state.", "The crystal lies 68 meV per atom above another structure of this formula, one from the Materials Project in space group P4/mmm."]}, "run_times": {"this_property": ["HSE06 single point with band energies (12 atoms, 108 k-points, bands at 17 k-points, spin-polarised): 2.9 min on 16 vCPUs (AMD EPYC).", "HSE06 single point (12 atoms, 108 k-points, spin-polarised): 2.1 min on 16 vCPUs (AMD EPYC).", "Together these used 80 vCPU-minutes."]}}